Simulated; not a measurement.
{"formula": "Tl2AgTaS4", "space_group": "P2_1/c", "property": "orbital make-up of the electronic states", "method": {"name": "r²SCAN+rVV10, with Löwdin's projections of the states", "program": "our DFT code", "known_error": "In our tests on 61 crystals, our DFT code and VASP agreed within 0.05 eV on a centre and 1 point on a share nine times in ten, but another choice of orbitals often changes a share by 10 to 60% of itself, and typically moves a centre by 0.1 eV, or by 0.3 for an early metal's d and 0.7 for a metal's p."}, "notes": ["Our DFT code projects the states on free atoms' orbitals, made orthogonal by Löwdin's method, and our own script averages over energy, so counts and shares are approximate.", "A shell's centre is the mean energy of the middle 80% of its filled states, over all its element's atoms, and its marks are the means around their 10% and 90% points. Its count includes its share of the bonds, so a formally empty shell has one too.", "Energies are from the valence-band top, and states are counted down to −12 eV, or −17 for Tl 6s, Tl 6p, Ta 5d and S 3p. A shell may have gaps between its marks, so its centre is a mean and needn't be a level. Weight in a distant band can pull a mark far out, and the centre too.", "The shares of the highest filled and the lowest empty state are means over any states that are degenerate with them. Those within 0.3 eV can differ, since a flatter band nearby can outweigh that state.", "The rest of the states lies in shells that aren't named, such as most elements' outer s, or in no orbital, as between the atoms. Most metals' empty p shells aren't projected on, so their neighbours' counts and shares take in part of that weight.", "These states are calculated without spin–orbit coupling, which would split Ta 5d and Tl 6p.", "The remaining notes are on the crystal's structure and ground state.", "r²SCAN+rVV10 puts Cu's and Ag's filled d levels too high, so such a compound's gap is typically 0.6 to 1.1 eV too narrow, and can close."], "structure": {"cell": {"a": 7.923, "b": 10.413, "c": 12.715, "beta": 127.73}, "sites": [["Tl", "4e", 0.0979, 0.2261, 0.4916], ["Tl", "4e", 0.1577, 0.5037, 0.7705], ["Ag", "4e", 0.4033, 0.51, 0.2819], ["Ta", "4e", 0.4274, 0.7263, 0.5452], ["S", "4e", 0.2169, 0.5691, 0.5332], ["S", "4e", 0.2189, 0.191, 0.7817], ["S", "4e", 0.3122, 0.5778, 0.06], ["S", "4e", 0.385, 0.7363, 0.3521]], "relaxed_in": "r²SCAN+rVV10", "starting_structure": "a measured one from the Crystallography Open Database"}, "values": {"filled_shells": {"Tl 6s": {"electrons_per_atom": 1.9, "centre_eV": -3.99, "lower_mark_eV": -5.6, "upper_mark_eV": -1.0}, "Tl 6p": {"electrons_per_atom": 0.9, "centre_eV": null, "lower_mark_eV": null, "upper_mark_eV": -1.1}, "Ag 4d": {"electrons_per_atom": 9.8, "centre_eV": -3.24, "lower_mark_eV": -4.2, "upper_mark_eV": -1.3}, "Ta 5d": {"electrons_per_atom": 3.6, "centre_eV": null, "lower_mark_eV": null, "upper_mark_eV": -1.2}, "S 3p": {"electrons_per_atom": 4.6, "centre_eV": -2.31, "lower_mark_eV": -4.5, "upper_mark_eV": -0.6}}, "shares_within_0.3_eV_of_the_valence_band_top_percent": {"S 3p": 69, "Ag 4d": 16, "Tl 6s": 7, "Ta 5d": 4, "Tl 6p": 2, "the rest": 3}, "shares_within_0.3_eV_of_the_conduction_band_bottom_percent": {"Ta 5d": 51, "Tl 6p": 19, "S 3p": 14, "Ag 4d": 1, "Tl 6s": 1, "the rest": 14}, "shares_of_the_highest_filled_state_percent": {"S 3p": 70, "Ag 4d": 12, "Tl 6s": 12, "Ta 5d": 2, "Tl 6p": 1, "the rest": 2}, "shares_of_the_lowest_empty_state_percent": {"Ta 5d": 63, "S 3p": 9, "Tl 6p": 5, "Ag 4d": 1, "the rest": 22}}, "ground_state": {"method": "r²SCAN+rVV10", "program": "our DFT code", "energy_above_hull_meV_per_atom": 0, "magnetic_order": "none"}, "notes_on_the_results": {"notes": ["Part of Tl 6p lies far down, among the s bands, which pull its lower mark down to −12.4 eV, and can pull its centre too, which comes out at −4.44 eV, so neither is given as a value.", "Part of Ta 5d lies far down, among the s bands, which pull its lower mark down to −9.2 eV, and can pull its centre too, which comes out at −3.06 eV, so neither is given as a value."]}, "run_times": {"this_property": ["Our DFT code, r²SCAN+rVV10 single point with density of states (32 atoms, 36 k-points, 252-point k-mesh for the density of states): 2.3 min on 16 vCPUs (AMD EPYC)."]}}